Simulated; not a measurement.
{"formula": "RbKCoBr4", "space_group": "P2_1/m", "property": "Bader charges", "method": {"name": "r²SCAN+U+rVV10 (U = 2.3 eV on Co), with Bader's analysis of the density", "program": "our DFT code", "known_error": "In our tests on over 100 crystals, our DFT code's and VASP's mean charges of an element differed by 0.01 e in the median, and by about 0.3 e at most, in perchlorates, where our DFT code's match a calculation with all the electrons."}, "notes": ["A Bader charge is not an oxidation state: in a salt it's usually smaller, and in an alloy it also counts how the atoms share the space.", "Our own script averages the atoms' charges, and gives any maximum of the density on a bond between two like atoms of a non-metal or metalloid to those atoms.", "The remaining notes are on the crystal's structure and ground state.", "In our tests on five chlorides and bromides, the gap in r²SCAN with a U was up to 1.5 eV too narrow.", "r²SCAN+U+rVV10 can choose the wrong magnetic order, or give one to a crystal that really has none."], "structure": {"cell": {"a": 7.106, "b": 7.361, "c": 9.428, "beta": 109.46}, "sites": [["Rb", "2e", 0.2154, 0.25, 0.4228], ["K", "2e", 0.288, 0.25, 0.9548], ["Co", "2e", 0.7078, 0.25, 0.797], ["Br", "2e", 0.891, 0.25, 0.0634], ["Br", "2e", 0.9127, 0.25, 0.6387], ["Br", "4f", 0.5161, 0.4943, 0.2601]], "relaxed_in": "r²SCAN+U+rVV10 (U = 2.3 eV on Co)", "starting_structure": "a calculated one from the Alexandria database"}, "values": {"mean_charges_e": {"Rb": 0.86, "K": 0.85, "Co": 1.06, "Br": -0.69}, "mean_basin_volumes_Å3": {"Rb": 29.1, "K": 21.8, "Co": 13.7, "Br": 41.6}}, "ground_state": {"method": "r²SCAN+U+rVV10", "program": "our DFT code", "energy_above_hull_meV_per_atom": 0, "magnetic_order": "antiferromagnetic"}, "run_times": {"this_property": ["Our DFT code, r²SCAN+U+rVV10 single point with Bader charges (28 atoms, 45 k-points, spin-polarised): 2.9 min on 16 vCPUs (Intel Xeon)."]}}